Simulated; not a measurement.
{"formula": "Ca2CuO3", "space_group": "Immm", "property": "relaxed structure and ground state", "method": {"name": "r²SCAN+rVV10", "program": "dft", "in_general": "The crystal is relaxed with density functional theory in a plane-wave PAW code, using r²SCAN+rVV10, with spin. That is r²SCAN, a meta-GGA functional, with the nonlocal rVV10 term for dispersion forces. DFT starts from a learned potential's guess (PET-MAD or PET-OMat) where that lies near the starting structure, and from the starting structure too where the guess goes far. A few collinear magnetic orders are tried wherever a moment survives, and the relaxation keeps the starting symmetry unless such an order lowers it. All this is at 0 K, for perfectly ordered crystals, without zero-point energy, spin–orbit coupling or a Hubbard U."}, "values": {"volume_Å3_per_atom": 12.27, "density_g_per_cm3": 4.32, "formation_energy_eV_per_atom": -2.473, "cohesive_energy_eV_per_atom": 5.32, "band_gap_eV": 1.14, "least_direct_gap_eV": 1.35, "magnetic_order": "antiferromagnetic", "net_spin_moment_μB_per_formula_unit": 0.0, "largest_atomic_spin_moment_μB": 0.48}, "structure": {"cell": {"a": 3.228, "b": 3.764, "c": 12.114}, "sites": [["Ca", "4i", 0, 0, 0.3504], ["Cu", "2a", 0, 0, 0], ["O", "2d", 0.5, 0, 0.5], ["O", "4i", 0, 0, 0.1605]], "relaxed_in": "r²SCAN+rVV10", "starting_structure": "a measured one from the Crystallography Open Database", "before_relaxation": {"space_group": "Immm", "cell": {"a": 3.259, "b": 3.779, "c": 12.239}, "sites": [["Ca", "4i", 0, 0, 0.35], ["Cu", "2a", 0, 0, 0], ["O", "2d", 0.5, 0, 0.5], ["O", "4i", 0, 0, 0.16]]}}, "measured": ["Measured at an unlisted temperature: a = 3.259 Å, b = 3.779 Å and c = 12.239 Å (Teske and Müller-Buschbaum, Zeitschrift für anorganische und allgemeine Chemie, 1971; COD 2002257). The relaxed volume is 2.4% smaller. In the measured cell, the relaxed fractional coordinates put every atom within 0.01 Å of its measured place."], "notes_on_the_results": {"notes": ["Relaxed Ca₂CuO₃: space group Immm, 6 atoms in the primitive cell, 12.27 Å³ per atom, 4.32 g/cm³", "Neighbours: Ca has 7 O (1 at 2.30, 2 at 2.43 and 4 at 2.48 Å). Cu has 4 O (2 at 1.88 and 2 at 1.94 Å) [CuO₄ square]. O1 has 2 Cu at 1.88 Å (180° apart) and 4 Ca at 2.43 Å. O2 has 1 Cu at 1.94 Å and 5 Ca (1 at 2.30 and 4 at 2.48 Å). The shortest Ca–Cu distance is 3.07 Å, Ca–Ca 3.23 Å and Cu–Cu 3.23 Å.", "Formation energy: −2.473 eV per atom, from fcc Ca (space group Fm-3m), fcc Cu (space group Fm-3m) and O₂ molecules.", "Magnetism: antiferromagnetic, with no net moment. Spins are opposed in all of the Cu–Cu pairs at 3.23 Å and in all at 3.76 Å. The spins form alternating (110) layers, 2.5 Å apart. The pairs that O bridges at over 140° are Cu–O–Cu at 3.76 Å (180°), all opposed. The moments within atomic spheres, whose radii are about 0.4 of each atom's shortest bond and so grow with it, are Cu ±0.48, O2 ±0.08 μB.", "This is the lowest state found from nine collinear starts. On the structure relaxed from parallel spins, rougher runs with fewer k-points give the states these energies in meV per Cu, by the share of Cu–Cu pairs that are opposed: this order (all at 3.23 Å and all at 3.78 Å), −93; half at 3.23 Å and all at 3.78 Å, −92; none at 3.23 Å and all at 3.78 Å, −91; no moments, 0. With each relaxed and with the full k-points, this state lies 85 meV per Cu below the state without moments. In the list, the state at 0 is a metal.", "Band gap (r²SCAN+rVV10): 1.14 eV, indirect. The least direct gap is 1.35 eV. That is in the zone of the magnetic cell, which is twice as large as the crystal's primitive cell and folds its bands."]}, "run_times": {"this_calculation": ["r²SCAN+rVV10 single point, 9 runs: from 3 s (6 atoms, 288 k-points, light settings) to 7 s (6 atoms, 1,200 k-points) on 4 vCPUs (AMD EPYC), summing to 44 s.", "r²SCAN+rVV10 single point, 5 runs (spin-polarised): from 4 s (12 atoms, 144 k-points, light settings) to 10 s (24 atoms, 84 k-points, light settings) on 16 vCPUs, summing to 34 s.", "r²SCAN+rVV10 relaxation, 5 runs (6 steps): from 5 s (6 atoms, 480 k-points) to 8 s (6 atoms, 480 k-points, spin-polarised) on 16 vCPUs (AMD EPYC), summing to 33 s.", "r²SCAN+rVV10 single point with band energies, 2 runs (12 atoms, 288 k-points, spin-polarised): 12 s (bands at 151 k-points) and 12 s (bands at 54 k-points) on 16 vCPUs.", "Together these used 27 vCPU-minutes."]}}